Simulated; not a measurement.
{"material": "amorphous Ti₀.₇La₀.₃O₁.₈₅ on GaN", "family": "amorphous insulators on GaN and silicon carbide", "design": {"channel": "GaN", "host": "Ti", "guest": "La", "share": 0.3, "nitrogen": 0}, "what": "one periodic stack of amorphous Ti₀.₇La₀.₃O₁.₈₅ and GaN(0001), with two interfaces", "formula": "Ga120La12Ti28H18N120O83", "method": "Quenched from the melt with the learned potential PET-MAD, and partly relaxed in r²SCAN with the channel's inner planes held. The barriers use this stack's line-up, HSE06 edges for the channel, and dielectric-dependent PBE0 edges for the vibrating glass. The channel is two mirrored halves, whose backs are capped with hydrogen and face each other across a gap.", "check_against_measurements": {"summary": "Barriers for holes were compared with 18 photoemission values from three groups, mostly of simple oxides on GaN. A change of insulator within one group's values was 0.63 eV off, against 1.03 eV for predicting no change, but among the metal oxides alone it was hardly better than predicting no change. Barriers for electrons failed the same check (1.6 eV off, no better than no change), and oxynitrides, the interface's own dipole and the other properties are unchecked.", "properties": {"barrier for holes": {"bar": "missed, with an error in a change of 0.63 eV, where 0.5 was allowed and predicting no change gives 1.03", "least_change_taken_as_resolved": "0.65 eV"}}, "failed": {"barrier for electrons": "an error in a change of 1.63 eV, against a bar of 0.50 and 1.60 for predicting no change"}}, "known_limit": "Against 12 measured cases on GaN and SiC, ten of this method's conduction edges were within about 0.8 eV, as often high as low. MgO's was about 3 eV too low, and that of an oxide of Al and Ti 1.5 eV too high. So a change in the barrier for electrons between insulators was no better than predicting none.", "caveats": ["By our own rule, a cell is partly crystallised if its cations' strongest Bragg peak is over half a perfect crystal's. Glassy ones have 0.15 to 0.4 of it, and some lie between.", "The hybrid's gaps of these glasses can miss those of real films by about 2 eV either way. Silica's is 9.9 eV against a measured 8.9 (Afanas'ev and Stesmans, 2000), and MgO's barriers on GaN are 2.3 eV for holes and 0.1 for electrons, against a measured 1.2 and 2.8 (Supardan and colleagues, 2019)."], "against_photoemission": "This very pair wasn't compared. In the check's TiO₂ on GaN, the insulator's conduction edge over the channel's valence edge is 0.53 eV above one group's measured value, and the barrier for holes is 0.34 eV above one group's measured value. This design may miss by another amount.", "quench_ps": 13.8, "partly_crystallised": false, "strongest_bragg_peak_of_the_cations": 0.179, "barriers_ev": {"electrons": 1.323, "holes": 0.496}, "r2scan_gap_at_one_k_point_ev": 2.373, "largest_force_left_ev_angstrom": 0.062, "structure_from_learned_potential": {"lattice_angstrom": [[9.567, 5.524, 0.0], [-9.567, 5.524, 0.0], [0.0, 0.0, 48.057]], "sites_fractional": [["Ga", 0.001, 0.5011, 0.5829], ["Ga", 0.1678, 0.8353, 0.5816], ["Ga", 0.9969, 0.9962, 0.5848], ["Ga", 0.1592, 0.325, 0.5852], ["Ga", 0.3345, 0.6649, 0.5843], ["Ga", 0.3281, 0.1631, 0.5814], ["Ga", 0.4955, 0.4995, 0.585], ["Ga", 0.6639, 0.8298, 0.5808], ["Ga", 0.5007, 0.9995, 0.5845], ["Ga", 0.6614, 0.3313, 0.5832], ["Ga", 0.8317, 0.6651, 0.5828], ["Ga", 0.8292, 0.1632, 0.5847], ["N", 0.1683, 0.6664, 0.5704], ["N", 0.3362, 0.0004, 0.5699], ["N", 0.1609, 0.1616, 0.57], ["N", 0.327, 0.4945, 0.5718], ["N", 0.4966, 0.8309, 0.57], ["N", 0.4964, 0.3343, 0.5706], ["N", 0.6619, 0.6611, 0.57], ["N", 0.8321, 0.9988, 0.5704], ["N", 0.6656, 0.1671, 0.5706], ["N", 0.8313, 0.4972, 0.571], ["N", 0.9991, 0.8321, 0.5701], ["N", 0.9956, 0.3313, 0.5712], ["Ga", 0.1673, 0.6665, 0.5296], ["Ga", 0.3345, 0.0002, 0.5293], ["Ga", 0.1653, 0.166, 0.5296], ["Ga", 0.3324, 0.4989, 0.5304], ["Ga", 0.4989, 0.8331, 0.5295], ["Ga", 0.4998, 0.3341, 0.5297], ["Ga", 0.6656, 0.6652, 0.5294], ["Ga", 0.8341, 0.0006, 0.5297], ["Ga", 0.6668, 0.1666, 0.5299], ["Ga", 0.8332, 0.4995, 0.5298], ["Ga", 0.9999, 0.8338, 0.5295], ["Ga", 0.9995, 0.3327, 0.5302], ["N", 0.0, 0.5, 0.5165], ["N", 0.1667, 0.8333, 0.5165], ["N", 0.0, 0.0, 0.5165], ["N", 0.1667, 0.3333, 0.5165], ["N", 0.3333, 0.6667, 0.5165], ["N", 0.3333, 0.1667, 0.5165], ["N", 0.5, 0.5, 0.5165], ["N", 0.6667, 0.8333, 0.5165], ["N", 0.5, 0.0, 0.5165], ["N", 0.6667, 0.3333, 0.5165], ["N", 0.8333, 0.6667, 0.5165], ["N", 0.8333, 0.1667, 0.5165], ["Ga", 0.0, 0.5, 0.4758], ["Ga", 0.1667, 0.8333, 0.4758], ["Ga", 0.0, 0.0, 0.4758], ["Ga", 0.1667, 0.3333, 0.4758], ["Ga", 0.3333, 0.6667, 0.4758], ["Ga", 0.3333, 0.1667, 0.4758], ["Ga", 0.5, 0.5, 0.4758], ["Ga", 0.6667, 0.8333, 0.4758], ["Ga", 0.5, 0.0, 0.4758], ["Ga", 0.6667, 0.3333, 0.4758], ["Ga", 0.8333, 0.6667, 0.4758], ["Ga", 0.8333, 0.1667, 0.4758], ["N", 0.1667, 0.6667, 0.4624], ["N", 0.3333, 1.0, 0.4624], ["N", 0.1667, 0.1667, 0.4624], ["N", 0.3333, 0.5, 0.4624], ["N", 0.5, 0.8333, 0.4624], ["N", 0.5, 0.3333, 0.4624], ["N", 0.6667, 0.6667, 0.4624], ["N", 0.8333, 1.0, 0.4624], ["N", 0.6667, 0.1667, 0.4624], ["N", 0.8333, 0.5, 0.4624], ["N", 0.0, 0.8333, 0.4624], ["N", 1.0, 0.3333, 0.4624], ["Ga", 0.1667, 0.6667, 0.4217], ["Ga", 0.3333, 1.0, 0.4217], ["Ga", 0.1667, 0.1667, 0.4217], ["Ga", 0.3333, 0.5, 0.4217], ["Ga", 0.5, 0.8333, 0.4217], ["Ga", 0.5, 0.3333, 0.4217], ["Ga", 0.6667, 0.6667, 0.4217], ["Ga", 0.8333, 1.0, 0.4217], ["Ga", 0.6667, 0.1667, 0.4217], ["Ga", 0.8333, 0.5, 0.4217], ["Ga", 0.0, 0.8333, 0.4217], ["Ga", 1.0, 0.3333, 0.4217], ["N", 0.0, 0.5, 0.4084], ["N", 0.1667, 0.8333, 0.4084], ["N", 0.0, 0.0, 0.4084], ["N", 0.1667, 0.3333, 0.4084], ["N", 0.3333, 0.6667, 0.4084], ["N", 0.3333, 0.1667, 0.4084], ["N", 0.5, 0.5, 0.4084], ["N", 0.6667, 0.8333, 0.4084], ["N", 0.5, 0.0, 0.4084], ["N", 0.6667, 0.3333, 0.4084], ["N", 0.8333, 0.6667, 0.4084], ["N", 0.8333, 0.1667, 0.4084], ["Ga", 0.0, 0.5, 0.3677], ["Ga", 0.1667, 0.8333, 0.3677], ["Ga", 0.0, 0.0, 0.3677], ["Ga", 0.1667, 0.3333, 0.3677], ["Ga", 0.3333, 0.6667, 0.3677], ["Ga", 0.3333, 0.1667, 0.3677], ["Ga", 0.5, 0.5, 0.3677], ["Ga", 0.6667, 0.8333, 0.3677], ["Ga", 0.5, 0.0, 0.3677], ["Ga", 0.6667, 0.3333, 0.3677], ["Ga", 0.8333, 0.6667, 0.3677], ["Ga", 0.8333, 0.1667, 0.3677], ["N", 0.1667, 0.6667, 0.3543], ["N", 0.3333, 1.0, 0.3543], ["N", 0.1667, 0.1667, 0.3543], ["N", 0.3333, 0.5, 0.3543], ["N", 0.5, 0.8333, 0.3543], ["N", 0.5, 0.3333, 0.3543], ["N", 0.6667, 0.6667, 0.3543], ["N", 0.8333, 1.0, 0.3543], ["N", 0.6667, 0.1667, 0.3543], ["N", 0.8333, 0.5, 0.3543], ["N", 0.0, 0.8333, 0.3543], ["N", 1.0, 0.3333, 0.3543], ["H", 0.3333, 1.0, 0.3331], ["H", 0.1667, 0.1667, 0.3331], ["H", 0.3333, 0.5, 0.3331], ["H", 0.5, 0.8333, 0.3331], ["H", 0.6667, 0.6667, 0.3331], ["H", 0.6667, 0.1667, 0.3331], ["H", 0.8333, 0.5, 0.3331], ["H", 0.0, 0.8333, 0.3331], ["H", 1.0, 0.3333, 0.3331], ["Ga", 0.0007, 0.4976, 0.998], ["Ga", 0.1653, 0.832, 0.0003], ["Ga", 0.0002, 0.9994, 0.0007], ["Ga", 0.168, 0.3333, 0.0016], ["Ga", 0.3357, 0.6686, 0.0002], ["Ga", 0.3281, 0.1628, 0.9986], ["Ga", 0.5001, 0.4984, 0.0001], ["Ga", 0.6681, 0.8331, 0.0009], ["Ga", 0.4969, 0.0006, 0.0011], ["Ga", 0.6674, 0.337, 0.9984], ["Ga", 0.8349, 0.6651, 0.0017], ["Ga", 0.8322, 0.1684, 0.0009], ["N", 0.1657, 0.6645, 0.0123], ["N", 0.3314, 0.9992, 0.0136], ["N", 0.1651, 0.1652, 0.0138], ["N", 0.3369, 0.5018, 0.0141], ["N", 0.5025, 0.8353, 0.0136], ["N", 0.4969, 0.33, 0.0121], ["N", 0.6658, 0.6654, 0.0133], ["N", 0.8336, 0.0017, 0.0134], ["N", 0.6656, 0.1704, 0.013], ["N", 0.8354, 0.499, 0.013], ["N", 0.9988, 0.8318, 0.0143], ["N", 0.9995, 0.3322, 0.0133], ["Ga", 0.1662, 0.666, 0.0535], ["Ga", 0.333, 0.0002, 0.054], ["Ga", 0.1669, 0.1664, 0.0541], ["Ga", 0.3343, 0.5005, 0.0543], ["Ga", 0.5003, 0.8335, 0.0542], ["Ga", 0.4994, 0.3324, 0.0534], ["Ga", 0.6662, 0.6663, 0.0542], ["Ga", 0.8338, 0.0005, 0.0542], ["Ga", 0.6665, 0.1677, 0.0538], ["Ga", 0.8339, 0.4993, 0.0538], ["Ga", 0.0002, 0.8333, 0.0544], ["Ga", 0.0001, 0.3336, 0.054], ["N", 0.0, 0.5, 0.0674], ["N", 0.1667, 0.8333, 0.0674], ["N", 0.0, 0.0, 0.0674], ["N", 0.1667, 0.3333, 0.0674], ["N", 0.3333, 0.6667, 0.0674], ["N", 0.3333, 0.1667, 0.0674], ["N", 0.5, 0.5, 0.0674], ["N", 0.6667, 0.8333, 0.0674], ["N", 0.5, 0.0, 0.0674], ["N", 0.6667, 0.3333, 0.0674], ["N", 0.8333, 0.6667, 0.0674], ["N", 0.8333, 0.1667, 0.0674], ["Ga", 0.0, 0.5, 0.1081], ["Ga", 0.1667, 0.8333, 0.1081], ["Ga", 0.0, 0.0, 0.1081], ["Ga", 0.1667, 0.3333, 0.1081], ["Ga", 0.3333, 0.6667, 0.1081], ["Ga", 0.3333, 0.1667, 0.1081], ["Ga", 0.5, 0.5, 0.1081], ["Ga", 0.6667, 0.8333, 0.1081], ["Ga", 0.5, 0.0, 0.1081], ["Ga", 0.6667, 0.3333, 0.1081], ["Ga", 0.8333, 0.6667, 0.1081], ["Ga", 0.8333, 0.1667, 0.1081], ["N", 0.1667, 0.6667, 0.1214], ["N", 0.3333, 1.0, 0.1214], ["N", 0.1667, 0.1667, 0.1214], ["N", 0.3333, 0.5, 0.1214], ["N", 0.5, 0.8333, 0.1214], ["N", 0.5, 0.3333, 0.1214], ["N", 0.6667, 0.6667, 0.1214], ["N", 0.8333, 1.0, 0.1214], ["N", 0.6667, 0.1667, 0.1214], ["N", 0.8333, 0.5, 0.1214], ["N", 0.0, 0.8333, 0.1214], ["N", 1.0, 0.3333, 0.1214], ["Ga", 0.1667, 0.6667, 0.1621], ["Ga", 0.3333, 1.0, 0.1621], ["Ga", 0.1667, 0.1667, 0.1621], ["Ga", 0.3333, 0.5, 0.1621], ["Ga", 0.5, 0.8333, 0.1621], ["Ga", 0.5, 0.3333, 0.1621], ["Ga", 0.6667, 0.6667, 0.1621], ["Ga", 0.8333, 1.0, 0.1621], ["Ga", 0.6667, 0.1667, 0.1621], ["Ga", 0.8333, 0.5, 0.1621], ["Ga", 0.0, 0.8333, 0.1621], ["Ga", 1.0, 0.3333, 0.1621], ["N", 0.0, 0.5, 0.1755], ["N", 0.1667, 0.8333, 0.1755], ["N", 0.0, 0.0, 0.1755], ["N", 0.1667, 0.3333, 0.1755], ["N", 0.3333, 0.6667, 0.1755], ["N", 0.3333, 0.1667, 0.1755], ["N", 0.5, 0.5, 0.1755], ["N", 0.6667, 0.8333, 0.1755], ["N", 0.5, 0.0, 0.1755], ["N", 0.6667, 0.3333, 0.1755], ["N", 0.8333, 0.6667, 0.1755], ["N", 0.8333, 0.1667, 0.1755], ["Ga", 0.0, 0.5, 0.2162], ["Ga", 0.1667, 0.8333, 0.2162], ["Ga", 0.0, 0.0, 0.2162], ["Ga", 0.1667, 0.3333, 0.2162], ["Ga", 0.3333, 0.6667, 0.2162], ["Ga", 0.3333, 0.1667, 0.2162], ["Ga", 0.5, 0.5, 0.2162], ["Ga", 0.6667, 0.8333, 0.2162], ["Ga", 0.5, 0.0, 0.2162], ["Ga", 0.6667, 0.3333, 0.2162], ["Ga", 0.8333, 0.6667, 0.2162], ["Ga", 0.8333, 0.1667, 0.2162], ["N", 0.1667, 0.6667, 0.2295], ["N", 0.3333, 1.0, 0.2295], ["N", 0.1667, 0.1667, 0.2295], ["N", 0.3333, 0.5, 0.2295], ["N", 0.5, 0.8333, 0.2295], ["N", 0.5, 0.3333, 0.2295], ["N", 0.6667, 0.6667, 0.2295], ["N", 0.8333, 1.0, 0.2295], ["N", 0.6667, 0.1667, 0.2295], ["N", 0.8333, 0.5, 0.2295], ["N", 0.0, 0.8333, 0.2295], ["N", 1.0, 0.3333, 0.2295], ["H", 0.3333, 1.0, 0.2507], ["H", 0.1667, 0.1667, 0.2507], ["H", 0.3333, 0.5, 0.2507], ["H", 0.5, 0.8333, 0.2507], ["H", 0.6667, 0.6667, 0.2507], ["H", 0.6667, 0.1667, 0.2507], ["H", 0.8333, 0.5, 0.2507], ["H", 0.0, 0.8333, 0.2507], ["H", 1.0, 0.3333, 0.2507], ["O", 0.8145, 0.145, 0.6238], ["O", 0.132, 0.1198, 0.8225], ["O", 0.8916, 0.7353, 0.7217], ["Ti", 0.9831, 0.1516, 0.646], ["O", 0.0091, 0.2715, 0.9181], ["O", 0.1987, 0.3558, 0.9643], ["Ti", 0.4887, 0.6458, 0.6511], ["Ti", 0.794, 0.4561, 0.8821], ["O", 0.434, 0.2413, 0.6692], ["Ti", 0.4733, 0.3155, 0.6368], ["Ti", 0.1449, 0.7927, 0.7458], ["O", 0.6982, 0.8577, 0.9611], ["La", 0.6728, 0.8446, 0.8255], ["La", 0.3862, 0.1426, 0.7443], ["O", 0.7162, 0.6893, 0.917], ["O", 0.5618, 0.4087, 0.7643], ["O", 0.3237, 0.4271, 0.7797], ["Ti", 0.7533, 0.2524, 0.8361], ["Ti", 0.827, 0.8009, 0.6436], ["Ti", 0.9771, 0.68, 0.6956], ["O", 0.3319, 0.6638, 0.6239], ["O", 0.8802, 0.1817, 0.8322], ["O", 0.1852, 0.0264, 0.7784], ["La", 0.7471, 0.1254, 0.7603], ["O", 0.5235, 0.8304, 0.6664], ["Ti", 0.4284, 0.4713, 0.7469], ["O", 0.9934, 0.9722, 0.9626], ["O", 0.3717, 0.5571, 0.6779], ["O", 0.1125, 0.2739, 0.6217], ["O", 0.2661, 0.9808, 0.9091], ["O", 0.6384, 0.3299, 0.6223], ["Ti", 0.1616, 0.9873, 0.8804], ["O", 0.2904, 0.5276, 0.7367], ["La", 0.0139, 0.6234, 0.8147], ["O", 0.0143, 0.7377, 0.7742], ["O", 0.5826, 0.6595, 0.7944], ["O", 0.5701, 0.6365, 0.7337], ["O", 0.0916, 0.1255, 0.6744], ["O", 0.8885, 0.4297, 0.8504], ["O", 0.0784, 0.5144, 0.7838], ["O", 0.6627, 0.6885, 0.6642], ["O", 0.9022, 0.6042, 0.9009], ["O", 0.6732, 0.3762, 0.9605], ["O", 0.7889, 0.3068, 0.905], ["O", 0.373, 0.3441, 0.8764], ["Ti", 0.5377, 0.4579, 0.8585], ["Ti", 0.4124, 0.5392, 0.8129], ["La", 0.5158, 0.1424, 0.8902], ["O", 0.9845, 0.4622, 0.9603], ["O", 0.6447, 0.0109, 0.912], ["O", 0.3579, 0.6623, 0.9626], ["Ti", 0.2074, 0.3121, 0.8924], ["O", 0.5311, 0.9974, 0.622], ["La", 0.2018, 0.0045, 0.6591], ["O", 0.3265, 0.1642, 0.62], ["O", 0.8046, 0.1608, 0.9611], ["O", 0.0827, 0.6485, 0.7224], ["O", 0.4872, 0.4052, 0.8214], ["O", 0.6495, 0.0958, 0.8585], ["O", 0.7728, 0.5341, 0.8019], ["O", 0.8034, 0.8769, 0.8689], ["Ti", 0.0843, 0.258, 0.8265], ["Ti", 0.3358, 0.5042, 0.9478], ["O", 0.9619, 0.8218, 0.67], ["O", 0.5051, 0.4996, 0.9592], ["Ti", 0.6482, 0.9904, 0.9476], ["O", 0.266, 0.8822, 0.8132], ["O", 0.3839, 0.7026, 0.8112], ["O", 0.1986, 0.935, 0.7205], ["O", 0.7377, 0.589, 0.8632], ["La", 0.8576, 0.1077, 0.8826], ["O", 0.4363, 0.1673, 0.798], ["Ti", 0.1371, 0.4145, 0.7657], ["O", 0.9707, 0.2812, 0.6693], ["Ti", 0.656, 0.5, 0.9389], ["O", 0.6531, 0.8152, 0.6197], ["O", 0.2942, 0.4796, 0.9118], ["O", 0.1532, 0.7266, 0.67], ["Ti", 0.3952, 0.85, 0.7941], ["O", 0.0832, 0.2855, 0.866], ["O", 0.9764, 0.8715, 0.9157], ["La", 0.1697, 0.3534, 0.6997], ["O", 0.9971, 0.0542, 0.7449], ["O", 0.854, 0.5154, 0.6834], ["O", 0.508, 0.6037, 0.8488], ["O", 0.5832, 0.9595, 0.7945], ["O", 0.1318, 0.121, 0.8978], ["Ti", 0.0298, 0.0526, 0.7808], ["O", 0.8611, 0.9071, 0.7929], ["Ti", 0.6463, 0.9522, 0.6406], ["Ti", 0.1616, 0.9797, 0.9428], ["O", 0.8118, 0.978, 0.6612], ["O", 0.3434, 0.3194, 0.7247], ["O", 0.0391, 0.232, 0.7866], ["O", 0.1894, 0.8406, 0.6201], ["O", 0.3259, 0.8242, 0.7575], ["O", 0.0195, 0.5287, 0.6222], ["O", 0.6205, 0.317, 0.8551], ["Ti", 0.2758, 0.0581, 0.8146], ["O", 0.711, 0.2692, 0.8004], ["O", 0.2906, 0.1302, 0.9611], ["O", 0.3055, 0.0664, 0.8557], ["O", 0.4754, 0.4868, 0.6249], ["O", 0.8257, 0.675, 0.6207], ["O", 0.6125, 0.4069, 0.9059], ["Ti", 0.1801, 0.6867, 0.6361], ["O", 0.9794, 0.9776, 0.6234], ["O", 0.814, 0.662, 0.9628], ["O", 0.5059, 0.9952, 0.9627], ["O", 0.0255, 0.8272, 0.8629], ["O", 0.6866, 0.9351, 0.728], ["O", 0.5794, 0.1364, 0.7414], ["La", 0.8351, 0.3648, 0.6507], ["Ti", 0.6066, 0.3694, 0.7984], ["Ti", 0.9024, 0.3207, 0.9362], ["O", 0.222, 0.4333, 0.825], ["La", 0.7707, 0.6794, 0.7658], ["O", 0.0224, 0.3256, 0.7372], ["Ti", 0.8562, 0.753, 0.8838], ["La", 0.4669, 0.7642, 0.7175], ["O", 0.1547, 0.843, 0.9624], ["Ti", 0.8365, 0.8132, 0.9432], ["La", 0.8759, 0.9327, 0.7069]]}, "structure_after_r2scan": {"lattice_angstrom": [[9.567, 5.524, 0.0], [-9.567, 5.524, 0.0], [0.0, 0.0, 48.057]], "sites_fractional": [["Ga", 0.0011, 0.5027, 0.5838], ["Ga", 0.168, 0.8372, 0.5821], ["Ga", 0.9973, 0.9983, 0.5852], ["Ga", 0.1602, 0.3273, 0.5854], ["Ga", 0.3343, 0.6667, 0.5848], ["Ga", 0.3292, 0.165, 0.5821], ["Ga", 0.4961, 0.501, 0.5853], ["Ga", 0.6646, 0.832, 0.5812], ["Ga", 0.5017, 0.0012, 0.5847], ["Ga", 0.6625, 0.3331, 0.584], ["Ga", 0.8323, 0.6676, 0.5833], ["Ga", 0.8301, 0.1655, 0.5853], ["N", 0.1681, 0.6679, 0.5706], ["N", 0.3368, 0.0022, 0.5702], ["N", 0.1623, 0.1635, 0.5703], ["N", 0.328, 0.4967, 0.5719], ["N", 0.497, 0.8324, 0.5701], ["N", 0.4975, 0.3357, 0.5708], ["N", 0.6624, 0.6632, 0.5702], ["N", 0.8325, 0.0011, 0.5705], ["N", 0.6665, 0.1692, 0.5708], ["N", 0.832, 0.4995, 0.5713], ["N", 0.9998, 0.8343, 0.5702], ["N", 0.9964, 0.3335, 0.5714], ["Ga", 0.1672, 0.6666, 0.5299], ["Ga", 0.3346, 0.0005, 0.5296], ["Ga", 0.1655, 0.1661, 0.53], ["Ga", 0.3324, 0.4993, 0.5306], ["Ga", 0.4989, 0.8333, 0.5298], ["Ga", 0.5001, 0.3343, 0.53], ["Ga", 0.6657, 0.6655, 0.5297], ["Ga", 0.8341, 0.001, 0.53], ["Ga", 0.667, 0.167, 0.5302], ["Ga", 0.8332, 0.4997, 0.5302], ["Ga", 0.9999, 0.8341, 0.5298], ["Ga", 0.9994, 0.333, 0.5305], ["N", 0.0, 0.5, 0.5165], ["N", 0.1667, 0.8333, 0.5165], ["N", 0.0, 0.0, 0.5165], ["N", 0.1667, 0.3333, 0.5165], ["N", 0.3333, 0.6667, 0.5165], ["N", 0.3333, 0.1667, 0.5165], ["N", 0.5, 0.5, 0.5165], ["N", 0.6667, 0.8333, 0.5165], ["N", 0.5, 0.0, 0.5165], ["N", 0.6667, 0.3333, 0.5165], ["N", 0.8333, 0.6667, 0.5165], ["N", 0.8333, 0.1667, 0.5165], ["Ga", 0.0, 0.5, 0.4758], ["Ga", 0.1667, 0.8333, 0.4758], ["Ga", 0.0, 0.0, 0.4758], ["Ga", 0.1667, 0.3333, 0.4758], ["Ga", 0.3333, 0.6667, 0.4758], ["Ga", 0.3333, 0.1667, 0.4758], ["Ga", 0.5, 0.5, 0.4758], ["Ga", 0.6667, 0.8333, 0.4758], ["Ga", 0.5, 0.0, 0.4758], ["Ga", 0.6667, 0.3333, 0.4758], ["Ga", 0.8333, 0.6667, 0.4758], ["Ga", 0.8333, 0.1667, 0.4758], ["N", 0.1667, 0.6667, 0.4624], ["N", 0.3333, 1.0, 0.4624], ["N", 0.1667, 0.1667, 0.4624], ["N", 0.3333, 0.5, 0.4624], ["N", 0.5, 0.8333, 0.4624], ["N", 0.5, 0.3333, 0.4624], ["N", 0.6667, 0.6667, 0.4624], ["N", 0.8333, 1.0, 0.4624], ["N", 0.6667, 0.1667, 0.4624], ["N", 0.8333, 0.5, 0.4624], ["N", 0.0, 0.8333, 0.4624], ["N", 1.0, 0.3333, 0.4624], ["Ga", 0.1667, 0.6667, 0.4217], ["Ga", 0.3333, 1.0, 0.4217], ["Ga", 0.1667, 0.1667, 0.4217], ["Ga", 0.3333, 0.5, 0.4217], ["Ga", 0.5, 0.8333, 0.4217], ["Ga", 0.5, 0.3333, 0.4217], ["Ga", 0.6667, 0.6667, 0.4217], ["Ga", 0.8333, 1.0, 0.4217], ["Ga", 0.6667, 0.1667, 0.4217], ["Ga", 0.8333, 0.5, 0.4217], ["Ga", 0.0, 0.8333, 0.4217], ["Ga", 1.0, 0.3333, 0.4217], ["N", 0.0, 0.5, 0.4084], ["N", 0.1667, 0.8333, 0.4084], ["N", 0.0, 0.0, 0.4084], ["N", 0.1667, 0.3333, 0.4084], ["N", 0.3333, 0.6667, 0.4084], ["N", 0.3333, 0.1667, 0.4084], ["N", 0.5, 0.5, 0.4084], ["N", 0.6667, 0.8333, 0.4084], ["N", 0.5, 0.0, 0.4084], ["N", 0.6667, 0.3333, 0.4084], ["N", 0.8333, 0.6667, 0.4084], ["N", 0.8333, 0.1667, 0.4084], ["Ga", 0.0, 0.5, 0.3677], ["Ga", 0.1667, 0.8333, 0.3677], ["Ga", 0.0, 0.0, 0.3677], ["Ga", 0.1667, 0.3333, 0.3677], ["Ga", 0.3333, 0.6667, 0.3677], ["Ga", 0.3333, 0.1667, 0.3677], ["Ga", 0.5, 0.5, 0.3677], ["Ga", 0.6667, 0.8333, 0.3677], ["Ga", 0.5, 0.0, 0.3677], ["Ga", 0.6667, 0.3333, 0.3677], ["Ga", 0.8333, 0.6667, 0.3677], ["Ga", 0.8333, 0.1667, 0.3677], ["N", 0.1667, 0.6667, 0.3543], ["N", 0.3333, 1.0, 0.3543], ["N", 0.1667, 0.1667, 0.3543], ["N", 0.3333, 0.5, 0.3543], ["N", 0.5, 0.8333, 0.3543], ["N", 0.5, 0.3333, 0.3543], ["N", 0.6667, 0.6667, 0.3543], ["N", 0.8333, 1.0, 0.3543], ["N", 0.6667, 0.1667, 0.3543], ["N", 0.8333, 0.5, 0.3543], ["N", 0.0, 0.8333, 0.3543], ["N", 1.0, 0.3333, 0.3543], ["H", 0.3333, 1.0, 0.3331], ["H", 0.1667, 0.1667, 0.3331], ["H", 0.3333, 0.5, 0.3331], ["H", 0.5, 0.8333, 0.3331], ["H", 0.6667, 0.6667, 0.3331], ["H", 0.6667, 0.1667, 0.3331], ["H", 0.8333, 0.5, 0.3331], ["H", 0.0, 0.8333, 0.3331], ["H", 1.0, 0.3333, 0.3331], ["Ga", 0.0029, 0.499, 0.9978], ["Ga", 0.168, 0.8332, 0.9997], ["Ga", 0.0029, 0.0005, 0.0003], ["Ga", 0.1709, 0.3344, 0.0011], ["Ga", 0.3379, 0.6695, 0.0002], ["Ga", 0.3303, 0.1635, 0.9984], ["Ga", 0.5028, 0.4995, 0.9999], ["Ga", 0.6705, 0.8349, 0.0002], ["Ga", 0.4998, 0.0015, 0.0007], ["Ga", 0.6692, 0.3379, 0.9984], ["Ga", 0.8375, 0.6665, 0.0011], ["Ga", 0.8347, 0.1701, 0.0005], ["N", 0.168, 0.6658, 0.0123], ["N", 0.3339, 1.0, 0.0134], ["N", 0.1675, 0.1661, 0.0136], ["N", 0.3393, 0.5028, 0.0141], ["N", 0.5052, 0.8363, 0.0134], ["N", 0.4989, 0.331, 0.0121], ["N", 0.6687, 0.6675, 0.0129], ["N", 0.836, 0.003, 0.0131], ["N", 0.668, 0.1715, 0.0129], ["N", 0.8375, 0.5003, 0.0129], ["N", 0.0015, 0.8328, 0.0139], ["N", 0.0023, 0.3337, 0.0131], ["Ga", 0.1664, 0.6663, 0.0533], ["Ga", 0.3332, 0.0002, 0.0538], ["Ga", 0.167, 0.1666, 0.0539], ["Ga", 0.3345, 0.5006, 0.0542], ["Ga", 0.5007, 0.8336, 0.054], ["Ga", 0.4995, 0.3325, 0.0533], ["Ga", 0.6666, 0.6667, 0.0539], ["Ga", 0.834, 0.0007, 0.0539], ["Ga", 0.6667, 0.1678, 0.0537], ["Ga", 0.8341, 0.4997, 0.0536], ["Ga", 0.0004, 0.8333, 0.0541], ["Ga", 0.0004, 0.3337, 0.0538], ["N", 0.0, 0.5, 0.0674], ["N", 0.1667, 0.8333, 0.0674], ["N", 0.0, 0.0, 0.0674], ["N", 0.1667, 0.3333, 0.0674], ["N", 0.3333, 0.6667, 0.0674], ["N", 0.3333, 0.1667, 0.0674], ["N", 0.5, 0.5, 0.0674], ["N", 0.6667, 0.8333, 0.0674], ["N", 0.5, 0.0, 0.0674], ["N", 0.6667, 0.3333, 0.0674], ["N", 0.8333, 0.6667, 0.0674], ["N", 0.8333, 0.1667, 0.0674], ["Ga", 0.0, 0.5, 0.1081], ["Ga", 0.1667, 0.8333, 0.1081], ["Ga", 0.0, 0.0, 0.1081], ["Ga", 0.1667, 0.3333, 0.1081], ["Ga", 0.3333, 0.6667, 0.1081], ["Ga", 0.3333, 0.1667, 0.1081], ["Ga", 0.5, 0.5, 0.1081], ["Ga", 0.6667, 0.8333, 0.1081], ["Ga", 0.5, 0.0, 0.1081], ["Ga", 0.6667, 0.3333, 0.1081], ["Ga", 0.8333, 0.6667, 0.1081], ["Ga", 0.8333, 0.1667, 0.1081], ["N", 0.1667, 0.6667, 0.1214], ["N", 0.3333, 1.0, 0.1214], ["N", 0.1667, 0.1667, 0.1214], ["N", 0.3333, 0.5, 0.1214], ["N", 0.5, 0.8333, 0.1214], ["N", 0.5, 0.3333, 0.1214], ["N", 0.6667, 0.6667, 0.1214], ["N", 0.8333, 1.0, 0.1214], ["N", 0.6667, 0.1667, 0.1214], ["N", 0.8333, 0.5, 0.1214], ["N", 0.0, 0.8333, 0.1214], ["N", 1.0, 0.3333, 0.1214], ["Ga", 0.1667, 0.6667, 0.1621], ["Ga", 0.3333, 1.0, 0.1621], ["Ga", 0.1667, 0.1667, 0.1621], ["Ga", 0.3333, 0.5, 0.1621], ["Ga", 0.5, 0.8333, 0.1621], ["Ga", 0.5, 0.3333, 0.1621], ["Ga", 0.6667, 0.6667, 0.1621], ["Ga", 0.8333, 1.0, 0.1621], ["Ga", 0.6667, 0.1667, 0.1621], ["Ga", 0.8333, 0.5, 0.1621], ["Ga", 0.0, 0.8333, 0.1621], ["Ga", 1.0, 0.3333, 0.1621], ["N", 0.0, 0.5, 0.1755], ["N", 0.1667, 0.8333, 0.1755], ["N", 0.0, 0.0, 0.1755], ["N", 0.1667, 0.3333, 0.1755], ["N", 0.3333, 0.6667, 0.1755], ["N", 0.3333, 0.1667, 0.1755], ["N", 0.5, 0.5, 0.1755], ["N", 0.6667, 0.8333, 0.1755], ["N", 0.5, 0.0, 0.1755], ["N", 0.6667, 0.3333, 0.1755], ["N", 0.8333, 0.6667, 0.1755], ["N", 0.8333, 0.1667, 0.1755], ["Ga", 0.0, 0.5, 0.2162], ["Ga", 0.1667, 0.8333, 0.2162], ["Ga", 0.0, 0.0, 0.2162], ["Ga", 0.1667, 0.3333, 0.2162], ["Ga", 0.3333, 0.6667, 0.2162], ["Ga", 0.3333, 0.1667, 0.2162], ["Ga", 0.5, 0.5, 0.2162], ["Ga", 0.6667, 0.8333, 0.2162], ["Ga", 0.5, 0.0, 0.2162], ["Ga", 0.6667, 0.3333, 0.2162], ["Ga", 0.8333, 0.6667, 0.2162], ["Ga", 0.8333, 0.1667, 0.2162], ["N", 0.1667, 0.6667, 0.2295], ["N", 0.3333, 1.0, 0.2295], ["N", 0.1667, 0.1667, 0.2295], ["N", 0.3333, 0.5, 0.2295], ["N", 0.5, 0.8333, 0.2295], ["N", 0.5, 0.3333, 0.2295], ["N", 0.6667, 0.6667, 0.2295], ["N", 0.8333, 1.0, 0.2295], ["N", 0.6667, 0.1667, 0.2295], ["N", 0.8333, 0.5, 0.2295], ["N", 0.0, 0.8333, 0.2295], ["N", 1.0, 0.3333, 0.2295], ["H", 0.3333, 1.0, 0.2507], ["H", 0.1667, 0.1667, 0.2507], ["H", 0.3333, 0.5, 0.2507], ["H", 0.5, 0.8333, 0.2507], ["H", 0.6667, 0.6667, 0.2507], ["H", 0.6667, 0.1667, 0.2507], ["H", 0.8333, 0.5, 0.2507], ["H", 0.0, 0.8333, 0.2507], ["H", 1.0, 0.3333, 0.2507], ["O", 0.8189, 0.1511, 0.6242], ["O", 0.1511, 0.1544, 0.8208], ["O", 0.9056, 0.7578, 0.7224], ["Ti", 0.99, 0.1586, 0.6462], ["O", 0.0186, 0.2774, 0.9186], ["O", 0.2059, 0.3569, 0.964], ["Ti", 0.4888, 0.6489, 0.6514], ["Ti", 0.8095, 0.4727, 0.8818], ["O", 0.4373, 0.2459, 0.6702], ["Ti", 0.4769, 0.3201, 0.6376], ["Ti", 0.1581, 0.8258, 0.7454], ["O", 0.7051, 0.8643, 0.9605], ["La", 0.6953, 0.9025, 0.8228], ["La", 0.4083, 0.175, 0.7418], ["O", 0.7238, 0.6973, 0.9161], ["O", 0.5769, 0.4424, 0.7646], ["O", 0.3521, 0.4843, 0.7798], ["Ti", 0.767, 0.2755, 0.8347], ["Ti", 0.8287, 0.8074, 0.6444], ["Ti", 0.9842, 0.6942, 0.6963], ["O", 0.3316, 0.6682, 0.6241], ["O", 0.8983, 0.2032, 0.8308], ["O", 0.2014, 0.0633, 0.7757], ["La", 0.772, 0.1699, 0.7557], ["O", 0.5256, 0.8369, 0.6666], ["Ti", 0.4443, 0.5024, 0.747], ["O", 0.0001, 0.9736, 0.9624], ["O", 0.371, 0.5565, 0.6773], ["O", 0.1175, 0.2813, 0.6219], ["O", 0.2725, 0.9989, 0.908], ["O", 0.6424, 0.3343, 0.623], ["Ti", 0.1716, 0.0025, 0.8781], ["O", 0.3022, 0.5545, 0.7352], ["La", 0.0278, 0.6649, 0.8163], ["O", 0.0307, 0.7755, 0.7744], ["O", 0.6159, 0.704, 0.7981], ["O", 0.5851, 0.6705, 0.7347], ["O", 0.0977, 0.1333, 0.6743], ["O", 0.9034, 0.452, 0.8493], ["O", 0.1177, 0.5717, 0.7853], ["O", 0.6641, 0.6923, 0.6643], ["O", 0.9191, 0.6207, 0.8997], ["O", 0.6751, 0.3769, 0.9606], ["O", 0.8055, 0.3204, 0.9039], ["O", 0.3831, 0.3512, 0.8757], ["Ti", 0.5473, 0.4819, 0.8585], ["Ti", 0.4348, 0.582, 0.8149], ["La", 0.5283, 0.1535, 0.887], ["O", 0.9896, 0.4673, 0.9602], ["O", 0.6593, 0.028, 0.9113], ["O", 0.361, 0.664, 0.9628], ["Ti", 0.2195, 0.3267, 0.8906], ["O", 0.5338, 0.0014, 0.622], ["La", 0.2097, 0.01, 0.6611], ["O", 0.3322, 0.1688, 0.6207], ["O", 0.8099, 0.1668, 0.961], ["O", 0.097, 0.6772, 0.7235], ["O", 0.5061, 0.4387, 0.8212], ["O", 0.6648, 0.1068, 0.8556], ["O", 0.7886, 0.5631, 0.8021], ["O", 0.8155, 0.8932, 0.8675], ["Ti", 0.1038, 0.291, 0.8257], ["Ti", 0.3423, 0.5076, 0.9479], ["O", 0.9664, 0.8299, 0.6703], ["O", 0.5114, 0.5039, 0.9594], ["Ti", 0.6559, 0.9979, 0.9468], ["O", 0.2777, 0.9132, 0.8105], ["O", 0.4172, 0.7497, 0.8129], ["O", 0.2135, 0.964, 0.718], ["O", 0.7475, 0.6013, 0.8631], ["La", 0.8769, 0.1278, 0.8815], ["O", 0.4524, 0.1974, 0.7964], ["Ti", 0.1581, 0.4635, 0.7654], ["O", 0.9738, 0.285, 0.6704], ["Ti", 0.663, 0.504, 0.9392], ["O", 0.6557, 0.8217, 0.6199], ["O", 0.3076, 0.4886, 0.9117], ["O", 0.1599, 0.7382, 0.6705], ["Ti", 0.4094, 0.8823, 0.7926], ["O", 0.0998, 0.3223, 0.8654], ["O", 0.9821, 0.8833, 0.9149], ["La", 0.1686, 0.3563, 0.7029], ["O", 0.0314, 0.1196, 0.7397], ["O", 0.8635, 0.5258, 0.685], ["O", 0.5139, 0.6231, 0.8519], ["O", 0.5949, 0.9996, 0.7909], ["O", 0.125, 0.1299, 0.8914], ["Ti", 0.0536, 0.102, 0.7764], ["O", 0.8824, 0.9602, 0.7868], ["Ti", 0.6503, 0.9586, 0.6409], ["Ti", 0.1672, 0.9803, 0.9424], ["O", 0.8156, 0.9831, 0.6615], ["O", 0.3564, 0.3452, 0.7258], ["O", 0.0688, 0.2798, 0.7855], ["O", 0.1888, 0.843, 0.6204], ["O", 0.3425, 0.8576, 0.7557], ["O", 0.0184, 0.5307, 0.623], ["O", 0.6363, 0.3286, 0.8531], ["Ti", 0.289, 0.0898, 0.8121], ["O", 0.7296, 0.2987, 0.7989], ["O", 0.2944, 0.1311, 0.961], ["O", 0.3159, 0.0826, 0.8536], ["O", 0.478, 0.49, 0.6249], ["O", 0.829, 0.6841, 0.6207], ["O", 0.6275, 0.4169, 0.9057], ["Ti", 0.1795, 0.6902, 0.6367], ["O", 0.9791, 0.985, 0.6234], ["O", 0.819, 0.6646, 0.9622], ["O", 0.512, 0.9974, 0.9625], ["O", 0.0346, 0.8392, 0.861], ["O", 0.7047, 0.9686, 0.7265], ["O", 0.6076, 0.1822, 0.7349], ["La", 0.8359, 0.3675, 0.6534], ["Ti", 0.6225, 0.3983, 0.7983], ["Ti", 0.91, 0.3266, 0.9358], ["O", 0.2473, 0.4657, 0.8257], ["La", 0.7846, 0.7093, 0.7669], ["O", 0.0274, 0.3721, 0.7388], ["Ti", 0.8641, 0.7693, 0.8824], ["La", 0.4801, 0.7921, 0.7176], ["O", 0.161, 0.8426, 0.9616], ["Ti", 0.8419, 0.8177, 0.9423], ["La", 0.889, 0.9533, 0.7072]]}, "definitions": "The barrier for holes is the channel's valence edge less the insulator's, and that for electrons is the insulator's conduction edge less the channel's. By our own rule, the glass's valence edge passes over one filled level for every 20 anions, which in oxides usually puts it 0.2 to 0.7 eV under the highest, and with nitrogen can put it further. Its conduction edge passes over up to as many empty levels that are spread over fewer than ten atoms.", "run_times": ["r²SCAN and HSE06 on the channel's crystal (4 atoms): 11 s on 16 vCPUs (Intel Xeon).", "melt, quench and vibrations of the glass with PET-MAD, 6 runs (97 atoms): 1,391 to 2,574 s each on 4 vCPUs (AMD EPYC, Intel Xeon).", "r²SCAN relaxation of the glass in the DFT code, 6 runs (97 atoms): 139 to 538 s each on 16 vCPUs (AMD EPYC, Intel Xeon).", "levels of the glass in the DFT code, once with HSE06 and twice with dielectric-dependent PBE0, 6 runs (97 atoms): 231 to 970 s each on 16 vCPUs (AMD EPYC, Intel Xeon).", "melt and quench of the insulator on the channel with PET-MAD, 10 runs (291 atoms): 778 to 7,437 s each on 16 vCPUs (AMD EPYC, Intel Xeon).", "r²SCAN relaxation of the stack in the DFT code, 10 runs (381 atoms): 522 to 970 s each on 16 vCPUs (AMD EPYC, Intel Xeon)."]}